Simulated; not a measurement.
{"formula": "Pb2Ti3O8", "space_group": "C2/m", "property": "quasiparticle band gap", "method": {"name": "G₀W₀ from r²SCAN with the DFT code's correction for the incomplete basis, without phonons or spin–orbit coupling, but for the values that name the coupling", "program": "The DFT code, with the basis correction from", "known_error": "In our tests on 28 compounds of Ti, V or Cr, G₀W₀ from r²SCAN with the basis correction and the self-energy's diagonal alone missed 9 measured band gaps by 0.3 eV on average (by 6% in the median) and by 0.9 at worst, and was too wide in 7 and too narrow in 2. It lay from 0.27 eV below to 2.61 eV above the 19 measured optical gaps, which excitons can lower, and differed from them by 32% in the median. Spin–orbit coupling was included in 24 of those tests."}, "notes": ["For the gap with spin–orbit coupling, each band edge is moved as the coupling moves it in r²SCAN.", "Excitons absorb light below this gap: by some tens of meV in a covalent semiconductor, by up to several tenths of an eV in an oxide, and by 1 to 4 eV where molecular ions or separate groups, such as NO₂⁻ or VO₄³⁻, hold them.", "Coordinates of k are in the reciprocal axes of the conventional cell."], "values": {"band_gap_eV": 3.04, "gap_type": "indirect", "valence_top_at": "zone-boundary point k = (1, 0, 0)", "conduction_bottom_at": "Γ", "least_direct_gap_eV": 3.2, "least_direct_gap_at": "zone-boundary point k = (1, 0, 0)", "numerical_error_eV": 0.25, "quasiparticle_weight_at_valence_top": 0.76, "quasiparticle_weight_at_conduction_bottom": 0.73, "gap_between_the_same_states_in_r²SCAN_eV": 1.9, "gap_between_the_same_states_with_bare_exchange_eV": 12.5, "band_gap_with_spin_orbit_eV": 2.98, "least_direct_gap_with_spin_orbit_eV": 3.18}, "structure": {"cell": {"a": 12.214, "b": 5.999, "c": 5.133, "beta": 109.71}, "sites": [["Pb", "4i", 0.2933, 0, 0.8368], ["Ti", "2a", 0, 0, 0], ["Ti", "4h", 0, 0.2591, 0.5], ["O", "4i", 0.0874, 0, 0.3974], ["O", "4i", 0.4022, 0, 0.5365], ["O", "8j", 0.0905, 0.2273, 0.8908]], "relaxed_in": "r²SCAN+rVV10", "starting_structure": "a calculated one, made by putting other elements into a structure from the Materials Project or the Crystallography Open Database and relaxing it with the learned potential PET-OMat"}, "ground_state": {"method": "r²SCAN+rVV10", "program": "dft", "energy_above_hull_meV_per_atom": 39, "band_gap_eV": 1.89, "band_gap_with_spin_orbit_eV": 1.83, "magnetic_order": "none"}, "notes_on_the_results": {"notes": ["G₀W₀ starts from r²SCAN without rVV10, whose gap on this structure is 1.90 eV.", "On 36 k-points, with the screening and the empty bands cut off at 100 eV, G₀W₀'s gap is an unconverged 3.01 eV between the final edge states. Extrapolating the mesh, from 16 and 36 points, changes that by −0.01 eV. The DFT code's own correction for the incomplete basis, taken from two further runs on that finer mesh, one without it and one with it and with the program's own choice of bands and screening cutoff, changes it by +0.04 eV. The numerical error is about ±0.25 eV, mostly from the basis. The basis's share of that error isn't measured for this crystal, but is taken as 40% of the correction, and at least 0.25 eV.", "The compact d levels of Ti converge very slowly with the basis in GW, so where they form a band edge, the gap rests on the DFT code's correction for that basis, and may be off by a few tenths of an eV. Its accuracy isn't established for Ti, where the error may be larger.", "As is usual, this G₀W₀ takes only the self-energy's diagonal, and linearises the quasiparticle equation. The weights Z are from the runs without the basis correction.", "The DFT code gives the quasiparticle levels and their correction for the basis, and our own scripts extrapolate them in k-points and interpolate them onto a denser mesh of k-points."]}, "run_times": {"this_property": ["G₀W₀@r²SCAN quasiparticle energies with their ground state (13 atoms, 16 k-points, 458 bands, 100 eV screening cutoff): 19 s on 4 vCPUs (AMD EPYC).", "G₀W₀@r²SCAN quasiparticle energies with their ground state (13 atoms, 36 k-points, 458 bands, 100 eV screening cutoff): 15 s on 16 vCPUs (AMD EPYC).", "r²SCAN+rVV10 single point with band energies (13 atoms, 60 k-points, bands at 14 k-points): 5 s on 4 vCPUs (Intel Xeon 6975P-C).", "G₀W₀@r²SCAN quasiparticle energies without the basis correction, with their ground state (13 atoms, 36 k-points, 458 bands, 100 eV screening cutoff): 33 s on 4 vCPUs (Intel Xeon).", "G₀W₀@r²SCAN quasiparticle energies with the basis correction, with their ground state (13 atoms, 36 k-points, 306 bands, 100 eV screening cutoff): 37 s on 4 vCPUs (Intel Xeon).", "r²SCAN single point, 2 runs (13 atoms): 8 s (60 k-points) and 14 s (240 k-points) on 4 vCPUs (Intel Xeon 6975P-C).", "r²SCAN single point with band energies, 2 runs (13 atoms, 60 k-points): 10 s (bands at 10 k-points) and 32 s (bands at 116 k-points) on 4 vCPUs.", "r²SCAN+SOC single point with band energies (13 atoms, 60 k-points, with a search for the band edges over many further k-points): 13 s on 16 vCPUs (AMD EPYC).", "Together these used 18 vCPU-minutes."]}}